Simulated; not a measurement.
{"formula": "LiMoO2(AsO4)", "space_group": "Pna2_1", "property": "relaxed structure and formation energy", "method": {"name": "r²SCAN", "program": "dft", "known_error": "On oxides and halides in our tests, it missed measured formation enthalpies by 0.07 eV per atom and volumes by 1% on average. Its competing phases and elements may have used any of our builds. Put on one zero, their energies agreed within 0.13 meV per atom in nine of ten, but about one magnetic run in fifty ended in another state."}, "notes": ["A learned potential took the relaxation's first steps, and DFT finished it. No distortion of lower symmetry was looked for, except any that an order of spins or orbitals brings, so the crystal may be unstable against one.", "The hull is built from a list of measured and predicted phases of these elements, in the same method. Most of those were relaxed by a learned potential and then loosely by DFT, which in a few left the potential's cell as it was.", "In our tests the cohesive energies of 22 transition metals missed by 0.4 eV per atom on average, and a compound carries its elements' errors in proportion.", "A label such as O1 counts that element's sites, in the structure's order.", "The formation energy is relative to bcc Li, bcc Mo, black As (not its usual form) and O₂ molecules.", "The gap in r²SCAN is typically 20 to 30% too narrow, by our tests."], "values": {"formation_energy_eV_per_atom": -1.856, "energy_above_hull_meV_per_atom": 18, "cohesive_energy_eV_per_atom": 4.87, "band_gap_eV": 2.88, "gap_is_direct": false, "least_direct_gap_eV": 2.91, "density_g_per_cm3": 4.43, "volume_Å3_per_atom": 11.41, "magnetic_order": "none", "dimensions_of_bonding": 3, "is_polar": true, "nearest_neighbours_Å": {"As–O": 1.68, "Mo–O": 1.69, "Li–O": 1.97}, "neighbours": {"Li": "6 O at 1.97 to 2.24 Å [LiO₆ octahedron, uneven bonds, angles 83 to 104°]", "Mo": "6 O (2 at 1.69 to 1.70 and 4 at 2.01 to 2.21 Å, the nearest two 102° apart) [MoO₆ octahedron, uneven bonds, angles 77 to 102°]", "As": "4 O (2 at 1.68, 1 at 1.71 and 1 at 1.72 Å) [AsO₄ tetrahedron]", "O1, O2, O3 and O4": "1 As at 1.68 to 1.72 Å, 1 Li at 2.06 to 2.24 Å and 1 Mo at 2.01 to 2.21 Å", "O5 and O6": "1 Mo at 1.69 to 1.70 Å and 1 Li at 1.97 to 1.99 Å"}, "shortest_distances_of_other_pairs_Å": {"Li–Mo": 3.14}, "lowest_mixture_of_other_formulas": [{"formula": "LiAsO3", "space_group": "R-3", "share_of_atoms": 0.556, "formation_energy_eV_per_atom": -1.716, "structure_is_from": "the Materials Project"}, {"formula": "MoO3", "space_group": "P2_1/c", "share_of_atoms": 0.444, "formation_energy_eV_per_atom": -2.069, "structure_is_from": "the Materials Project"}], "energy_above_that_mixture_meV_per_atom": 18}, "measured": ["Measured at an unlisted temperature: a = 9.379 Å, b = 4.904 Å and c = 8.911 Å (Acta Chemica Scandinavica 24, 3711, 1970; COD 1527734). The relaxed volume is 0.2% larger. In the measured cell, the relaxed fractional coordinates put every atom within 0.11 Å of its measured place.", "Measured: density 4.35 g/cm³ (directly measured density).", "Measured: density 4.43 g/cm³ (X-ray density).", "Measured: volume 11.39 Å³/atom (diffraction)."], "structure": {"cell": {"a": 9.387, "b": 4.915, "c": 8.906}, "sites": [["Li", "4a", 0.1218, 0.1035, 0], ["Mo", "4a", 0.1617, 0.1093, 0.3539], ["As", "4a", 0.0512, 0.4006, 0.6729], ["O", "4a", 0.0044, 0.7942, 0.3164], ["O", "4a", 0.0145, 0.2383, 0.5075], ["O", "4a", 0.0229, 0.2895, 0.179], ["O", "4a", 0.2334, 0.4438, 0.6798], ["O", "4a", 0.2458, 0.9049, 0.8556], ["O", "4a", 0.2503, 0.9203, 0.4827]], "relaxed_in": "r²SCAN", "before_relaxation": {"source": "a measured one from the Crystallography Open Database", "space_group": "Pna2_1", "cell": {"a": 9.379, "b": 4.904, "c": 8.911}, "sites": [["Li", "4a", 0.113, 0.092, 0], ["Mo", "4a", 0.1606, 0.1107, 0.348], ["As", "4a", 0.0513, 0.4005, 0.6678], ["O", "4a", 0.0032, 0.7944, 0.3121], ["O", "4a", 0.0144, 0.2439, 0.5035], ["O", "4a", 0.0239, 0.2873, 0.1763], ["O", "4a", 0.2329, 0.4474, 0.6735], ["O", "4a", 0.2458, 0.9035, 0.8517], ["O", "4a", 0.2482, 0.9204, 0.4793]]}}, "notes_on_the_results": {"notes": ["Through its 6 O, Li shares edges with 2 Mo, and corners with 2 Mo and 4 As. Through its 6 O, Mo shares edges with 2 Li, and corners with 2 Li and 4 As. Through its 4 O, As shares corners with 4 Li and 4 Mo.", "The MoO₃ in the mixture lies 28 meV per atom below a measured form, which is in space group Pnma (COD 9014987).", "Another structure of this formula, a measured one (COD 2014117) in space group P2_1, lies 1 meV per atom above the crystal, which counts as a tie, and its volume is about 11% larger.", "The relaxed crystal is itself among the listed phases, one from the Materials Project, and the Materials Project or the COD lists a sample in its space group.", "No moments survive from a start with parallel spins.", "The band gap is indirect, from Γ to a point near k = (0, 0.39, 0). The least direct gap lies at Γ. Here k is in the reciprocal axes of the conventional cell."]}, "run_times": {"relaxation_and_ground_state": ["The learned potential PET-MAD, first guess at the structure, which DFT may not use (36 atoms): 14 s on 4 vCPUs (AMD EPYC).", "r²SCAN single point (36 atoms, 24 k-points, spin-polarised): 52 s on 4 vCPUs (AMD EPYC).", "r²SCAN single point (36 atoms, 90 k-points): 13 s on 16 vCPUs (AMD EPYC).", "r²SCAN relaxation (36 atoms, 24 k-points, 6 steps): 16 s on 16 vCPUs (AMD EPYC).", "r²SCAN single point with band energies, 2 runs (36 atoms, 24 k-points): 11 s (bands at 11 k-points) and 21 s (bands at 55 k-points) on 16 vCPUs (AMD EPYC).", "r²SCAN single point with band energies (36 atoms, 24 k-points, bands at 7 k-points): 36 s on 4 vCPUs (AMD EPYC).", "Together these used 23 vCPU-minutes."]}}